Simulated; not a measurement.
{"formula": "Li4CaEuGe2", "space_group": "Pmm2", "property": "band gap", "method": {"name": "HSE06, without phonons or spin–orbit coupling", "program": "dft", "known_error": "In our tests HSE06 closed several narrow gaps, of up to 0.3 eV, and an optical one of 0.75 eV. A zero can also be false where the real crystal has a lower symmetry."}, "notes": ["The remaining notes are on the crystal's structure and ground state.", "r²SCAN puts Eu's filled 4f levels too high, which narrows the gap of a compound of divalent Eu or closes it, and its volume can be 5% too small.", "r²SCAN can choose the wrong magnetic order in a metal."], "caution": "The crystal's structure or ground state is in some doubt; see the notes after the results.", "values": {"band_gap_eV": 0.0}, "structure": {"cell": {"a": 4.611, "b": 5.857, "c": 6.373}, "sites": [["Li", "2g", 0, 0.2228, 0], ["Li", "2h", 0.5, 0.2759, 0.1966], ["Ca", "1a", 0, 0, 0.5304], ["Eu", "1d", 0.5, 0.5, 0.6711], ["Ge", "1b", 0, 0.5, 0.3355], ["Ge", "1c", 0.5, 0, 0.8606]], "relaxed_in": "r²SCAN", "starting_structure": "a calculated one from the Open Quantum Materials Database"}, "ground_state": {"method": "r²SCAN", "program": "dft", "energy_above_hull_meV_per_atom": 1, "band_gap_eV": 0.0, "magnetic_order": "antiferromagnetic", "kind_of_order_is_decided_in_this_method": false}, "notes_on_the_results": {"notes": ["The remaining notes are on the crystal's structure and ground state.", "The magnetic order is undecided, since the lowest states are too close to rank with confidence."]}, "run_times": {"this_property": ["HSE06 single point with band energies, 2 runs (16 atoms, 64 k-points, bands at 2 k-points, spin-polarised): 65 to 75 s each on 32 vCPUs (Intel Xeon).", "PBEsol+U single point, 2 runs (16 atoms, 8 k-points, spin-polarised): 6 to 19 s each on 4 vCPUs (Intel Xeon).", "PBEsol+U search for the lowest filling of the orbitals (16 atoms, 8 k-points, spin-polarised, light settings): 17 s on 4 vCPUs (Intel Xeon).", "Together these used 77 vCPU-minutes."]}}